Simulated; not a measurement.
{"molecule": "BeF2", "what": "The cross section and rate for the ionisation of beryllium difluoride by electrons, with its polarisability, in the gas", "formula": "BeF2", "about": "Each species is calculated as one molecule in vacuum, in its lowest form found. Molecules are chosen to fill series, and some have never been made.", "series": ["The ions of MF2, in the gas", "The ions of BeX2, in the gas"], "method": {"structure": "The lowest form found of the neutral, a singlet, from starts that the learned potential OrbMol-v2 proposed. It was relaxed in ωB97X-D3(BJ), in PySCF.", "cross_section": "The binary-encounter-Bethe (BEB) model of Kim and Rudd (Phys. Rev. A 50, 3954), a formula with no fitted constant, on the binding and kinetic energies of Hartree–Fock orbitals from PySCF 2.15.1. Those are in def2-TZVP. The level with the largest share (100%) of the orbital that ωB97X-D3(BJ)'s ion lacks is moved to ωB97M-V's vertical ionisation energy, as is any that lies above that, and the others keep Hartree–Fock's energies, which are often too deep. The rates depend strongly on those levels, so they're rougher than the peak. It's the total over all the ions that a collision gives, but leaves out excitation followed by autoionisation. Orbitals of like energies are listed together.", "on_G₀W₀'s_levels": "The same sum, on ωB97X-D3(BJ)'s orbitals in that basis, with their binding energies from PySCF's G₀W₀ (density-fitted, by analytic continuation), and with no level moved. Each estimates a band of the photoelectron spectrum, without spin–orbit coupling, though beyond about 20 eV a real band often breaks up into satellites. Levels that DFT puts deeper than 40 eV only keep DFT's energies, and are marked so. A level's make-up is Löwdin's, in the free atoms' orbitals.", "dipole_and_polarisability": "ωB97M-V without its VV10 term, in PySCF, with all electrons in x2c-TZVPPall and diffuse functions. The polarisability is the electronic part alone, from the dipole in small static fields."}, "checks_against_measurements": ["On 13 measured peak cross sections of main-group molecules (etchants, CO2 and halides of Si, Ga, Ge and Sn), BEB on Hartree–Fock's levels is off by a mean of 1.54 Å² (20.6%), and it misses the limits that were set beforehand (20% in values, 50% in their differences, and 85% of those with the right sign). Its mean signed error is -9.8%, and its largest is 3.71 Å². Its differences between related molecules are 38% off, and 10 of the 11 that are clearly not zero have the right sign. On those 13, BEB on G₀W₀'s levels is off by 22.7%, and misses the limits too. On 7 more (alcohols, oxides of nitrogen and C2H2), which are too few to judge, the two are off by 12.5% and 20.6%, or 16.1% and 19.5% with a rough value for SiMe4.", "The rates, and the cross sections away from the peak, aren't checked.", "On 240 measured photoelectron bands up to 20 eV, of 50 small closed-shell molecules with no metal (matched in order), G₀W₀ is off by a mean of 0.24 eV (1.6%) and at most 1.0 eV, which passes the limit of 3% that was set beforehand. On 58 measured first bands of closed shells, many with heavy atoms, G₀W₀ is off by a mean of 0.15 eV (1.3%) and at most 0.5 eV, which passes the limit of 3% that was set beforehand. Radicals' aren't checked.", "On 16 measured polarisabilities (of hydrides, halides, three metallocenes and OsO4), ωB97M-V is off by a mean of 0.31 Å³ (3.6%), which passes the limit of 6% that was set beforehand, as do its trends. It had no case like this one, so this counts as unchecked."], "doubts": ["Some of these results are doubtful; see the notes after them."], "vertical_ionisation_energy_eV": {"ωB97M-V": 15.09, "PBE0-D3(BJ)": 14.73, "r²SCAN-D4": 14.4, "B2GP-PLYP-D3(BJ)": 15.31, "CCSD(T)": 15.62}, "Hartree–Fock_orbitals_[binding_eV,kinetic_eV,electrons]": [[17.1, 82.9, 4, "moved to the ionisation energy"], [17.8, 77.6, 4], [19.0, 82.4, 4], [42.5, 104.9, 4], [128.8, 183.7, 2], [715.0, 1013.4, 4]], "BEB_cross_section_Å²": {"20 eV": 0.391, "30 eV": 1.5, "50 eV": 2.69, "70 eV": 3.21, "100 eV": 3.47, "200 eV": 3.21, "500 eV": 2.14, "1000 eV": 1.37}, "its_peak": {"eV": 114, "Å²": 3.48}, "BEB_rate_coefficient_for_Maxwellian_electrons_m³_per_s": {"kT = 2 eV": {"value": 6.8e-18, "with_the_methods'_highest_and_lowest_ionisation_energies": [5.4e-18, 9.4e-18]}, "kT = 3 eV": {"value": 1.3e-16, "with_the_methods'_highest_and_lowest_ionisation_energies": [1.1e-16, 1.6e-16]}, "kT = 5 eV": {"value": 1.6e-15, "with_the_methods'_highest_and_lowest_ionisation_energies": [1.5e-15, 1.8e-15]}, "kT = 10 eV": {"value": 1.4e-14, "with_the_methods'_highest_and_lowest_ionisation_energies": [1.3e-14, 1.5e-14]}}, "on_G₀W₀'s_levels": {"G₀W₀_levels_[binding_eV,kinetic_eV,electrons,make-up]": [[15.5, 84.6, 4, "100% F 2p"], [16.2, 76.7, 4, "97% F 2p"], [17.3, 83.7, 4, "94% F 2p"], [37.2, 105.9, 4, "94% F 2s"], [114.0, 183.3, 2, "99% Be 1s", "DFT's"], [673.3, 1012.9, 4, "100% F 1s", "DFT's"]], "BEB_cross_section_Å²": {"20 eV": 0.526, "30 eV": 1.72, "50 eV": 2.99, "70 eV": 3.53, "100 eV": 3.78, "200 eV": 3.47, "500 eV": 2.3, "1000 eV": 1.47}, "its_peak": {"eV": 111, "Å²": 3.79}, "BEB_rate_coefficient_for_Maxwellian_electrons_m³_per_s": {"kT = 2 eV": 8.2e-18, "kT = 3 eV": 1.6e-16, "kT = 5 eV": 2e-15, "kT = 10 eV": 1.6e-14}, "agreement": "Its first level, at 15.49 eV, is 3% above ωB97M-V's vertical ionisation energy without its spin–orbit shift. Its peak is 9% above that on Hartree–Fock's levels, and its rate at kT = 3 eV is 22% above theirs."}, "in_ωB97M-V": {"dipole_moment_D": 0.0, "mean_polarisability_Å³": 2.06}, "atoms_in_ωB97X-D3(BJ)_Å": "Be 0.000 0.000 0.000; F -1.228 0.147 0.624; F 1.228 -0.147 -0.624", "notes_on_the_results": {"doubts": ["ωB97M-V is 0.53 eV from CCSD(T) for the vertical ionisation energy, so the main value is unsure."]}, "run_times": ["ωB97X-D3(BJ) relaxations of a neutral species, with its vibrations, and its single points in four functionals and with spin–orbit coupling, and its ions at that structure, its Hartree–Fock orbitals and its dipole in small fields, in PySCF (3 atoms): 50 s on 4 vCPUs (AMD EPYC).", "ωB97X-D3(BJ) single points of a neutral and its cation, with the neutral's Hartree–Fock orbitals and G0W0 levels, in PySCF (3 atoms): 9 s on 4 vCPUs (AMD EPYC)."]}